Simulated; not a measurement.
{"formula": "Ba2La2NiTe2O12", "space_group": "R-3", "property": "surface energy and band edges", "of": {"face": "(0 0 0 1)", "termination": "Ba, with 3 O at 0.57 Å beneath it as cut"}, "method": {"name": "r²SCAN+U (U = 2.4 eV on Ni) on a slab, with HSE06 for the band edges that are marked so", "program": "dft", "known_error": "Magnets with a gap are untested, and on ten faces of other crystals ionisation energies were on average 0.8 eV too low in r²SCAN and 0.4 eV off in HSE06, and up to 1.7 and 1.1 too low. No slab in those tests had a U."}, "notes": ["The slab was started in the crystal's magnetic order, and no other was tried at the face.", "The moments are sizes, for each element's outermost atoms, however deep those lie. Each is within a sphere whose radius is about 0.4 of its atom's shortest bond, so a change in that bond at the face changes the value by that alone.", "The cut breaks 21.3 Ba–O (2.82 Å) bonds per nm², for the two new faces together.", "With a U, the d or f electrons at a face may have several states, and no other was sought.", "The slab is bare and stoichiometric. A learned potential (PET-OMat) chose its cut and starting positions, from which r²SCAN+U relaxed it, with its middle held. A reconstruction may have been missed.", "The values leave out spin–orbit coupling.", "The remaining notes are on the crystal's structure and ground state.", "In our tests on oxides of divalent Mn or Ni, the gap in r²SCAN with a U was mostly too narrow, by up to 1.8 eV.", "r²SCAN+U can choose the wrong magnetic order, or give one to a crystal that really has none."], "structure": {"cell": {"a": 5.701, "c": 27.695}, "sites": [["Ba", "6c", 0, 0, 0.1361], ["La", "6c", 0, 0, 0.2896], ["Ni", "3a", 0, 0, 0], ["Te", "6c", 0, 0, 0.4147], ["O", "18f", -0.0033, 0.4607, 0.8846], ["O", "18f", 0.027, 0.5727, 0.296]], "relaxed_in": "r²SCAN+U (U = 2.4 eV on Ni)", "starting_structure": "a calculated one from the Open Quantum Materials Database", "slab": {"atoms": 114, "thickness_A": 27.7, "surface_cell": {"a": 5.7, "b": 9.88, "gamma": 90.0}}}, "values": {"surface_energy_J_per_m2": 0.51, "ionisation_energy_eV": 4.82, "electron_affinity_eV": 1.16, "ionisation_energy_hse06_eV": 5.48, "electron_affinity_hse06_eV": 0.85, "gap_at_face_eV": 3.66, "tensile_surface_stress_averaged_over_directions_N_per_m": 0.1, "outer_atoms_move_out_from_slab_middle_A": {"Ba": -0.21}, "moment_within_spheres_of_topmost_atoms_μB": {"Ni": 1.71}, "their_moment_within_spheres_in_the_crystal_μB": {"Ni": 1.71}}, "ground_state": {"method": "r²SCAN+U", "program": "dft", "energy_above_hull_meV_per_atom": 0, "magnetic_order": "antiferromagnetic"}, "run_times": {"this_property": ["The learned potential PET-OMat, first guess at the structure, which DFT may not use (38 atoms): 10 s on 4 vCPUs (AMD EPYC).", "The learned potential PET-OMat, screening and relaxations of candidate slabs, 5 runs: from 8 s (at most 96 atoms) to 21 min (at most 200 atoms, 8 faces) on 16 vCPUs, summing to 33 min.", "r²SCAN+U relaxation in a fixed cell, 6 runs (spin-polarised, cell with vacuum): from 57 s (76 atoms, 6 k-points, 5 steps) to 8.1 min (152 atoms, 4 k-points, 7 steps) on 16 vCPUs (AMD EPYC), summing to 25 min.", "r²SCAN+U relaxation in a fixed cell, 2 runs (228 atoms, 4 k-points, spin-polarised, cell with vacuum): 10 min (6 steps) and 17 min (8 steps) on 32 vCPUs (AMD EPYC).", "r²SCAN+U single point, 14 runs (spin-polarised): from 20 s (38 atoms, 36 k-points) to 9.9 min (228 atoms, 4 k-points, cell with vacuum) on 16 vCPUs (AMD EPYC), summing to 38 min.", "r²SCAN+U single point (228 atoms, 4 k-points, spin-polarised, cell with vacuum): 6.0 min on 32 vCPUs (AMD EPYC).", "r²SCAN+U single point with band energies, 4 runs (spin-polarised): from 15 s (38 atoms, 12 k-points, bands at 1 k-point) to 11 min (114 atoms, 12 k-points, bands at 22 k-points, cell with vacuum) on 16 vCPUs (AMD EPYC), summing to 16 min.", "r²SCAN+U single point with band energies, 2 runs (228 atoms, 4 k-points, bands at 14 k-points, spin-polarised, cell with vacuum): 9.1 to 17 min each on 32 vCPUs (AMD EPYC).", "HSE06 single point with band energies (38 atoms, 12 k-points, bands at 3 k-points, spin-polarised): 1.9 min on 16 vCPUs (AMD EPYC).", "HSE06 single point, 2 runs (76 atoms, 6 k-points, spin-polarised, cell with vacuum): 1.7 to 2.0 h each on 32 vCPUs (AMD EPYC).", "HSE06 single point, out of memory, 2 runs (152 atoms, 2 k-points, spin-polarised, cell with vacuum): 20 to 39 s each on 16 vCPUs (AMD EPYC).", "Together these used 182 vCPU-hours.", "These runs were for 4 cuts of its faces together."]}}